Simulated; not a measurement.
{"material": "Pnma PtSi(100) on Pbcn Mo₂C(101)", "family": "joints between two conductors", "design": {"substrate": "Mo2C", "film": "PtSi", "fit": 1}, "method": "One abrupt interface between two stoichiometric slabs in vacuum, at 0 K, with the film strained to the substrate. Indices are on the axes of each space group's standard setting. Each crystal was relaxed beforehand in r²SCAN+rVV10 in VASP. The learned potential PET-MAD ranked its faces and endings, and with D3 chose the arrangement, and but for magnetic metals and some other magnets set the film's thinning and inner displacements and each slab's far face, which DFT holds as they are. r²SCAN+rVV10 in our DFT code (PAW, 480 eV, dipole correction) relaxed up to 6 Å on each side of the interface, and the same atoms of each slab alone, for up to three pairs of endings. The values are those of the pair with the highest work of separation less the cost of its two cuts, which is the potential's less what the bare slabs gain in DFT.", "check_against_measurements": {"summary": "The works were compared with published values for 30 pairs. The 6 pairs of solid elements, whose values rest on estimated surface energies, were 0.27 J/m² off (root mean square), but the 24 of a metal on a carbide, nitride or boride, mostly measured as liquid drops and then raised by 28% (the median by which the solid metals' calculated surface energies exceed their liquids' measured surface tensions), were 1.3 J/m² too high on average, and their differences hardly beat predicting none (1.15 against 1.26 J/m²). The work functions of 41 faces, nearly all of elements, were 0.31 eV off, and 0.11 eV too low on average. Works between other compounds, and the distance, are unchecked. About a fifth of the library was added after this comparison: most of its magnets, ordered alloys and semimetals, every crystal of over 24 atoms, and those with Pr, Nd or a noble gas.", "properties": {"work of separation": {"bar": "missed, with an error in a change of 1.18 J/m², against a bar of 0.45 and 1.44 for predicting no change", "least_change_taken_as_resolved": "1.45 J/m²"}, "contact potential": {"bar": "missed, with an error in a change of 0.41 eV, against a bar of 0.30 and 0.82 for predicting no change", "least_change_taken_as_resolved": "0.45 eV"}}}, "warnings": ["Nothing tests how far the two crystals would react in time, or whether this interface could be grown. Other faces, endings or oxygen contents can give very different values."], "substrate": {"formula": "Mo2C", "space_group": "Pbcn", "lattice_lengths_A": [4.721, 6.046, 5.207], "face": "(101)", "cells_in_the_ending": 1, "outer_planes_before_relaxing": "Mo, Mo₂C₂ at 1.3 Å, Mo₂ at 1.7 Å, Mo₂C₂ at 3.1 Å (the cut goes through a plane of Mo₂C₂, and leaves it partly filled, with Mo)", "on_the_relaxed_bare_face": "each element's outermost atom lies at a depth of 0.0 Å for Mo and 0.7 Å for C", "bare_work_function_eV": 4.05}, "film": {"formula": "PtSi", "space_group": "Pnma", "lattice_lengths_A": [5.611, 3.606, 5.932], "face": "(100)", "cells_in_the_ending": 1, "outer_planes_before_relaxing": "Si, Pt₂ at 1.0 Å, Si at 2.0 Å, Si at 2.8 Å", "on_the_relaxed_bare_face": "each element's outermost atom lies at a depth of 0.0 Å for Si and 0.9 Å for Pt", "note": "The lattice lengths are the unstrained crystal's, and the bare levels the strained film's.", "bare_work_function_eV": 5.13}, "fit": "2 cells of PtSi(100) on 1 of Mo₂C(101), with [001] along [010], in 42.5 Å² and 82 atoms; the film is strained by +1.9% and −2.5% in the plane and +0.7% along its normal", "values": {"work_of_separation_J_per_m2": 4.08, "shortest_distance_across_A": 2.06, "contact_potential_eV": 1.08}, "standard_errors": {}, "definitions": {"work_of_separation_J_per_m2": "The energy to part the interface into two relaxed slabs, with the film still strained.", "shortest_distance_across_A": "The shortest distance between an atom of the substrate and one of the film.", "contact_potential_eV": "The film's work function less the substrate's, on the bare faces that join."}, "search": ["the learned potential PET-MAD, with D3's dispersion, relaxed 48 placings of 3 pairs of endings, and has a work of separation of 3.98 J/m² for this one", "Mo₂C ends, before relaxing and in one cell of its face, in Mo, Mo₂C₂ at 1.3 Å, Mo₂ at 1.7 Å, Mo₂C₂ at 3.1 Å (the cut goes through a plane of Mo₂C₂, and leaves it partly filled, with Mo)", "PtSi ends, before relaxing and in one cell of its face, in Si, Pt₂ at 1.0 Å, Si at 2.0 Å, Si at 2.8 Å"], "other_endings": ["in the same DFT with Mo₂C ending in Mo₂C₂, Mo₂ at 0.6 Å, Mo₂C₂ at 1.9 Å, Mo₂ at 2.3 Å, which ranks 0.31 J/m² behind: contact potential +0.77 eV and work of separation 3.66 J/m², with a bare work function of 4.36 eV for Mo₂C and Pt–C nearest across (its joined cell's furthest atom, of Si, moved 0.37 Å)", "in the same DFT with Mo₂C ending in MoC₂, Mo₂ at 0.5 Å, Mo₂C₂ at 1.9 Å, Mo₂ at 2.3 Å (the cut goes through a plane of Mo₂C₂, and leaves it partly filled, with MoC₂), which ranks 0.50 J/m² behind: contact potential +0.67 eV and work of separation 3.57 J/m², with a bare work function of 4.46 eV for Mo₂C and Si–C nearest across (its joined cell's furthest atom, of Si, moved 1.36 Å; less sure, for a rearranged joined cell)"], "bonding": "shortest distance across 2.06 Å (Si–C, the film's atom first); contacts within 1.17 times their covalent radii and 0.7 Å of both atoms' shortest: Si–C 2.4 per nm² at 2.06 Å, Si–Mo 21.2 per nm² at 2.45–2.99 Å, Pt–Mo 18.8 per nm² at 2.68–3.38 Å", "structure": {"cell_A": [[6.046, 0.0, 0.0], [0.0, 7.029, 0.0], [0.0, 0.0, 40.32]], "symbols": "Mo C C Mo Mo Mo Mo C C Mo Mo Mo Mo C C Mo Mo Mo Mo C C Mo Mo Mo Mo C C Mo Mo Mo Mo C C Mo Mo Mo Mo C C Mo Mo Mo Si Pt Pt Si Si Pt Pt Si Si Pt Pt Si Si Pt Pt Si Si Pt Pt Si Si Pt Pt Si Si Pt Pt Si Si Pt Pt Si Si Pt Pt Si Si Pt Pt Si", "substrate_atoms": 42, "positions_from_the_learned_potential_A": [[5.32, 2.9, 7.53], [3.9, 1.47, 7.36], [5.36, 4.93, 7.56], [5.28, 6.96, 7.9], [2.48, 0.19, 8.04], [3.72, 4.95, 8.97], [0.75, 4.89, 9.09], [2.25, 3.49, 9.17], [0.76, 6.98, 9.26], [0.73, 2.06, 9.48], [3.74, 2.06, 9.47], [2.27, 6.82, 10.71], [5.28, 6.84, 10.74], [3.78, 5.37, 10.99], [5.29, 1.88, 10.98], [5.34, 3.96, 11.24], [2.29, 3.91, 11.32], [3.76, 1.74, 12.44], [0.74, 1.71, 12.48], [2.28, 0.28, 12.74], [0.74, 3.79, 12.74], [0.74, 5.87, 13.0], [3.76, 5.84, 13.04], [2.29, 3.66, 14.16], [5.32, 3.63, 14.23], [3.77, 2.17, 14.45], [5.3, 5.72, 14.48], [5.33, 0.77, 14.75], [2.27, 0.73, 14.8], [3.76, 5.58, 15.92], [0.7, 5.58, 15.99], [2.24, 4.13, 16.15], [0.77, 0.64, 16.3], [0.66, 2.74, 16.48], [3.76, 2.68, 16.46], [2.32, 0.48, 17.8], [5.33, 0.45, 17.77], [3.81, 6.03, 17.95], [5.21, 2.54, 17.99], [5.28, 4.61, 18.31], [2.32, 4.56, 18.18], [3.47, 2.5, 19.15], [0.54, 4.49, 32.96], [5.23, 6.24, 32.11], [2.75, 4.49, 31.99], [1.45, 6.24, 31.13], [4.52, 4.49, 30.34], [5.91, 6.25, 29.25], [2.21, 4.49, 29.16], [3.61, 6.25, 28.28], [0.54, 4.49, 27.43], [5.2, 6.24, 26.45], [2.86, 4.49, 26.39], [1.47, 6.24, 25.41], [4.48, 4.48, 24.59], [5.85, 6.3, 23.65], [2.18, 4.47, 23.67], [3.53, 6.25, 22.67], [0.57, 4.59, 21.84], [5.17, 6.23, 20.83], [2.75, 4.66, 20.92], [1.01, 6.21, 19.46], [0.54, 0.97, 32.96], [5.23, 2.73, 32.11], [2.75, 0.97, 31.99], [1.45, 2.73, 31.13], [4.52, 0.98, 30.34], [5.91, 2.74, 29.25], [2.21, 0.98, 29.16], [3.61, 2.73, 28.28], [0.54, 0.98, 27.43], [5.2, 2.73, 26.45], [2.86, 0.98, 26.39], [1.47, 2.72, 25.41], [4.45, 1.04, 24.58], [5.87, 2.76, 23.7], [2.17, 1.05, 23.58], [3.3, 2.63, 22.06], [0.46, 0.96, 21.79], [5.41, 2.83, 20.97], [2.61, 0.55, 20.79], [0.86, 2.45, 19.11]], "relaxed_positions_A": [[5.32, 2.9, 7.53], [3.9, 1.47, 7.36], [5.36, 4.93, 7.56], [5.28, 6.96, 7.9], [2.48, 0.19, 8.04], [3.72, 4.95, 8.97], [0.75, 4.89, 9.09], [2.25, 3.49, 9.17], [0.76, 6.98, 9.26], [0.73, 2.06, 9.48], [3.74, 2.06, 9.47], [2.27, 6.82, 10.71], [5.28, 6.84, 10.74], [3.78, 5.37, 10.99], [5.29, 1.88, 10.98], [5.34, 3.96, 11.24], [2.29, 3.91, 11.32], [3.76, 1.74, 12.44], [0.74, 1.71, 12.48], [2.28, 0.28, 12.74], [0.74, 3.79, 12.74], [0.74, 5.87, 13.0], [3.76, 5.84, 13.04], [2.28, 3.65, 14.17], [5.29, 3.63, 14.2], [3.76, 2.17, 14.46], [5.32, 5.73, 14.49], [5.32, 0.78, 14.78], [2.27, 0.73, 14.81], [3.78, 5.61, 15.95], [0.69, 5.58, 16.01], [2.24, 4.15, 16.16], [0.75, 0.64, 16.32], [0.66, 2.74, 16.5], [3.76, 2.7, 16.48], [2.3, 0.47, 17.81], [5.31, 0.45, 17.77], [3.79, 6.03, 18.0], [5.21, 2.55, 17.98], [5.3, 4.65, 18.41], [2.31, 4.56, 18.19], [3.5, 2.5, 19.15], [0.58, 4.46, 32.99], [5.27, 6.21, 32.14], [2.79, 4.45, 32.02], [1.49, 6.21, 31.15], [4.56, 4.46, 30.37], [5.95, 6.22, 29.28], [2.25, 4.46, 29.19], [3.65, 6.22, 28.31], [0.58, 4.46, 27.46], [5.24, 6.21, 26.48], [2.9, 4.46, 26.42], [1.51, 6.2, 25.44], [4.51, 4.45, 24.62], [5.87, 6.25, 23.7], [2.21, 4.43, 23.69], [3.57, 6.22, 22.7], [0.64, 4.48, 21.81], [5.25, 6.15, 20.88], [2.84, 4.64, 20.94], [1.13, 6.2, 19.59], [0.58, 0.94, 32.99], [5.27, 2.7, 32.14], [2.79, 0.94, 32.02], [1.49, 2.7, 31.15], [4.56, 0.95, 30.37], [5.95, 2.71, 29.28], [2.25, 0.95, 29.19], [3.65, 2.7, 28.31], [0.58, 0.95, 27.46], [5.24, 2.7, 26.48], [2.9, 0.94, 26.42], [1.51, 2.69, 25.44], [4.49, 0.99, 24.6], [5.89, 2.73, 23.75], [2.19, 1.01, 23.63], [3.31, 2.62, 22.14], [0.56, 0.88, 21.81], [5.41, 2.71, 21.03], [2.73, 0.55, 20.81], [0.86, 2.42, 19.12]], "largest_force_eV_per_A": 0.013}, "run_times": ["structure search with the learned potential PET-MAD and D3 (82 atoms): 188 s on 16 vCPUs (AMD EPYC).", "r²SCAN+rVV10 relaxation of a slab in our DFT code, 7 runs (40 to 82 atoms): 53 to 247 s each on 16 vCPUs (Intel Xeon).", "r²SCAN+rVV10 single point of a slab in our DFT code, 7 runs (40 to 82 atoms): 38 to 269 s each on 16 vCPUs (AMD EPYC, Intel Xeon)."]}